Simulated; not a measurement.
{"formula": "Cr3C2", "space_group": "Cmcm", "property": "a calculation that gave no result", "of": {"calculation": "magnetocrystalline anisotropy", "settings": {"functional": "r2SCAN", "self-consistent": false}}, "method": {"name": "magnetocrystalline anisotropy, for the crystal as relaxed in r²SCAN", "program": "dft"}, "notes": ["The remaining notes are on the crystal's structure and ground state.", "A real form can lie above another if it is made at high pressure or temperature. DFT can also misrank two forms, as r²SCAN puts rutile above anatase, and hcp Co above bcc.", "r²SCAN puts the magnetic metals Cr, Fe and Co too low in energy beside many of their compounds, so one that has been made can seem unstable, most of all where that element is among its competing phases.", "r²SCAN can give a metal moments that are too large, or that the real one lacks, and can choose the wrong order."], "structure": {"cell": {"a": 2.823, "b": 9.227, "c": 7.023}, "sites": [["Cr", "4c", 0, 0.102, 0.25], ["Cr", "8f", 0, 0.36, 0.0694], ["C", "4a", 0, 0, 0], ["C", "4c", 0, 0.7458, 0.25]], "relaxed_in": "r²SCAN", "starting_structure": "a calculated one from the Materials Project"}, "ground_state": {"method": "r²SCAN", "program": "dft", "energy_above_hull_meV_per_atom": 26, "magnetic_order": "antiferromagnetic"}, "notes_on_the_results": {"notes": ["The anisotropy is not settled, since the spins' response to spin–orbit coupling comes out unstable. An unstable response may be the method's fault, or the calculated collinear order may be no minimum.", "The remaining notes are on the crystal's structure and ground state.", "The crystal lies 26 meV per atom above another structure of this formula, a measured one (COD 9009906) in space group Pnma."]}, "run_times": {"this_calculation": ["r²SCAN single point with force-theorem magnetic anisotropy, stopped by an error, 3 runs (20 atoms, 216 k-points, spin-polarised): 37 s to 3.2 min each on 16 vCPUs (AMD EPYC), summing to 5.2 min."]}}